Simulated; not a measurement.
{"series": "O at the asymmetric 52.2° boundary (3 -4 0)/(2 -11 10) (Σ75) of NiAl (CsCl type)", "what_changes": "the coverage", "about": "These values are gathered from the members' own records, and the series may have further members that aren't given here. A pair of members is compared in the methods that have both. The methods disagree on it if two put it in opposite orders, each by more than any stated margin, and it's otherwise too close to tell if one is within that margin. Signs are counted likewise. A percentage is null where the mean size is within the margin. Agreement between methods doesn't show that they're right.", "quantities": [{"quantity": "the added specific resistance at 300 K, in fΩ m²", "methods_and_checks": ["Plane-wave DFT, of one flat boundary in a small repeat, which r²SCAN relaxed from learned potentials' proposals. Clean, it has about 0.72 fΩ m² in r²SCAN. A resistance is from the Landauer transmission, and leaves out the perfect crystals' ballistic one. We found no usable measurement of what a known amount of an impurity adds to a boundary's resistance. On elemental metals' clean boundaries this method missed its lab check, as in earlier studies, since real polycrystals resisted up to several times as much. These energies haven't been compared with measurements."], "members": [{"member": "1.63 per nm²", "note": "The host has changed its form, which the added resistance includes. With the guests taken out again, r²SCAN relaxes it to 1.07 eV a repeat above the clean form, where it has 0.702 fΩ m² against the clean form's 0.723. The segregation energy counts from the guest as an added atom in the bulk. Fewer than two of the independent searches ended on a form that r²SCAN puts within 0.03 J/m² of this one, so a lower one may well exist. Atoms in the middle between the two boundaries lie up to 0.2 Å from the crystal's sites, so the junction is strained where it meets the perfect crystals, and a longer cell may give other values. In r²SCAN, PBEsol and LAK: a crystal's potential in the slab strays from its bulk's by over 0.15 eV somewhere, so the slab may be too short.", "r²SCAN": 0.152, "PBEsol": 0.143, "LAK": 0.161}, {"member": "3.25 per nm²", "note": "The added resistance includes any change of the host's own form, which wasn't told apart from the guests' effect. The segregation energy counts from the guest as an added atom in the bulk. Fewer than two of the independent searches ended on a form that r²SCAN puts within 0.03 J/m² of this one, so a lower one may well exist. Atoms in the middle between the two boundaries lie up to 0.2 Å from the crystal's sites, so the junction is strained where it meets the perfect crystals, and a longer cell may give other values. In r²SCAN, PBEsol and LAK: a crystal's potential in the slab strays from its bulk's by over 0.15 eV somewhere, so the slab may be too short.", "r²SCAN": 0.292, "PBEsol": 0.277, "LAK": 0.299}, {"member": "4.88 per nm²", "note": "The host has changed its form, which the added resistance includes. With the guests taken out again, r²SCAN relaxes it to 3.88 eV a repeat above the clean form, where it has 0.796 fΩ m² against the clean form's 0.723. The segregation energy counts from the guest as an added atom in the bulk. Fewer than two of the independent searches ended on a form that r²SCAN puts within 0.03 J/m² of this one, so a lower one may well exist. Of the clean boundary. In r²SCAN, PBEsol and LAK: a crystal's potential in the slab strays from its bulk's by over 0.15 eV somewhere, so the slab may be too short.", "r²SCAN": 0.564, "PBEsol": 0.531, "LAK": 0.597}], "agreement": {"margin": 0.01, "all methods": {"on_each_member's_sign": {"agree": 3, "disagree": 0}, "on_each_pair's_order": {"agree": 3, "disagree": 0}}, "PBEsol against r²SCAN": {"on_each_member's_sign": {"agree": 3, "disagree": 0}, "on_each_pair's_order": {"agree": 3, "disagree": 0}, "mean_difference": -0.019, "mean_absolute_difference_as_percent_of_the_mean_size": 5.7, "mean_absolute_difference_in_changes_between_members_as_percent_of_their_mean_size": 5.8}, "LAK against r²SCAN": {"on_each_member's_sign": {"agree": 3, "disagree": 0}, "on_each_pair's_order": {"agree": 3, "disagree": 0}, "mean_difference": 0.0163, "mean_absolute_difference_as_percent_of_the_mean_size": 4.9, "mean_absolute_difference_in_changes_between_members_as_percent_of_their_mean_size": 6.3}}}, {"quantity": "the segregation energy from the bulk, in eV for each guest, which favours the boundary if negative"}]}